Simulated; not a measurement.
{"material": "amorphous Ge₃₄As₃₃Se₃₃", "family": "selector and phase-change alloys", "design": {"base": "Ge", "second": "Se", "second_percent": 33, "third": "As", "third_percent": 33, "fourth": null, "fourth_percent": 0}, "nominal_atomic_percent": {"As": 33.0, "Ge": 34.0, "Se": 33.0}, "method": "One cell of this glass, which learned potentials quenched from the melt and DFT then relaxed. One cell's values scatter about the glass's. The melts were cooled under a load, which was chosen to bring six trial glasses near their measured densities. So fast a quench leaves more disorder than a real glass has, and the composition may really crystallise or unmix. VASP then calculated the cells in r²SCAN+rVV10 at one k-point, without spin. A cell counts as relaxed if no force is over 0.15 eV/Å. A learned potential proposes how the ions follow a strain or a field, and directions in which it slides are pinned. That can leave one cell's modulus a fifth too high. The moduli are Voigt's averages, an upper bound. Neighbours are counted within 0.4 Å of the sum of their covalent radii but not across four-membered rings, and their means are over the atoms. The mean bond length averages each kind of bond's median. The formation energy is from the elements' crystals and molecules, whose runs had their own cutoff and k-meshes, with no correction. The electrons' responses are plain r²SCAN's. The spectrum is of independent electrons on a finer mesh, with the empty bands raised by HSE06's shift. Tauc's line is fitted where α is 100,000 to 400,000 per cm. The index is at 1550 nm, from that spectrum alone. The index leaves out the defects' absorption, below the Tauc gap or under 0.25 eV in r²SCAN. A nearly gapless cell's index can be a fifth from the others'.", "check_against_measurements": {"summary": "Against measurements on chalcogenide films and glasses, this method's mean error, and its root-mean-square error in a change, were: density 3% low and 4% (32 cases, and 1 with no value); Young's modulus 14% low and 20% (32 cases); index 7% high and 11% (18 cases); dielectric constant κ 4% high and 24% (8 cases, and 2 with no value); Tauc gap 22% low and 29% (27 cases). Over amorphous materials of all sorts, they were 1% high and 2% for 50 bond lengths, and 1% high and 13% for 53 coordination numbers. Between like materials the Tauc gap did no better than predicting no change. There were too few cases to judge dielectric constant κ. No formation energy or thermal conductivity was compared.", "properties": {"density": {"bar": "met", "least_change_taken_as_resolved": "10%"}, "Young's modulus": {"bar": "missed, with an error in a change of 20%, against a bar of 13% and 44% for predicting no change", "least_change_taken_as_resolved": "22%"}, "refractive index": {"bar": "missed, with an error in a change of 11%, against a bar of 3.5% and 22% for predicting no change", "least_change_taken_as_resolved": "13%"}, "mean bond length": {"bar": "missed, with an error in a change of 2.7% among films, against a bar of 2% and 22% for predicting no change", "least_change_taken_as_resolved": "4%"}, "mean coordination number": {"bar": "missed, with an error in a change of 13% (15% among films), against a bar of 10% and 69% for predicting no change", "least_change_taken_as_resolved": "17%"}}, "failed": {"Tauc gap, between like materials": "an error in a change of 29%, against a bar of 9% and 24% for predicting no change"}}, "atoms_in_the_cell": {"As": 34, "Ge": 35, "Se": 34}, "density_g_per_cm3": 4.822, "youngs_modulus_gpa": 35.227, "mean_coordination": 3.068, "mean_bond_length_angstrom": 2.458, "formation_energy_ev_per_atom": -0.045, "static_dielectric_constant": 18.262, "refractive_index": 3.759, "tauc_gap_ev": 0.885, "bulk_modulus_gpa": 25.365, "shear_modulus_gpa": 13.885, "electronic_dielectric_constant": 12.085, "hse06_gap_between_levels_at_gamma_ev": 1.022, "failures": [], "structure_from_the_learned_potential": {"cubic_cell_side_angstrom": 13.941, "positions_angstrom": {"As": [[9.768, 1.106, 0.776], [5.632, 1.383, 8.151], [7.051, 12.918, 3.082], [5.191, 12.611, 5.679], [3.091, 0.05, 2.379], [6.584, 7.77, 9.458], [5.157, 6.188, 6.543], [4.555, 1.716, 13.165], [4.77, 6.014, 12.402], [9.558, 0.462, 4.448], [7.54, 8.357, 13.723], [11.196, 1.358, 2.824], [0.518, 2.809, 6.692], [1.729, 6.001, 0.802], [5.074, 5.86, 8.965], [4.824, 12.193, 2.147], [9.325, 5.566, 10.841], [2.108, 1.828, 13.315], [13.837, 0.314, 8.748], [11.605, 13.566, 12.981], [13.033, 5.561, 11.071], [3.453, 7.36, 2.025], [3.189, 3.498, 9.863], [11.232, 6.969, 10.16], [3.37, 1.156, 9.196], [6.126, 11.596, 8.91], [6.676, 13.841, 9.943], [12.317, 4.098, 9.214], [2.395, 6.711, 12.469], [6.415, 1.346, 3.054], [7.675, 2.006, 5.051], [1.281, 12.53, 3.411], [3.994, 12.123, 7.803], [1.435, 3.441, 11.543]], "Ge": [[12.8, 13.207, 2.621], [7.841, 9.406, 7.531], [3.877, 10.902, 4.203], [7.868, 7.434, 11.455], [10.921, 8.562, 11.93], [11.046, 10.483, 6.345], [7.537, 5.616, 6.222], [8.774, 9.154, 4.064], [1.834, 3.455, 4.761], [3.493, 9.727, 7.566], [3.196, 8.619, 13.857], [13.699, 2.293, 10.186], [11.88, 1.771, 11.724], [4.762, 3.657, 11.774], [2.333, 3.601, 1.117], [13.693, 9.194, 1.349], [5.299, 9.692, 10.473], [4.57, 0.305, 11.169], [3.603, 0.335, 4.802], [0.072, 6.741, 4.134], [13.165, 6.83, 0.446], [5.315, 11.74, 13.675], [9.067, 4.637, 1.738], [8.555, 12.907, 1.107], [5.379, 9.409, 12.986], [13.888, 8.347, 8.007], [11.179, 0.504, 6.287], [11.298, 0.174, 8.756], [5.551, 8.654, 6.539], [12.332, 12.005, 11.151], [11.931, 10.854, 2.251], [0.001, 5.035, 7.639], [4.97, 5.835, 0.897], [9.82, 5.17, 13.211], [6.472, 3.704, 8.941]], "Se": [[10.006, 1.545, 10.271], [2.221, 5.773, 4.585], [7.296, 12.912, 13.028], [1.407, 13.684, 5.504], [0.937, 2.57, 2.753], [1.425, 9.62, 6.476], [4.56, 3.765, 1.969], [7.198, 6.471, 1.545], [12.738, 6.667, 6.226], [0.877, 8.872, 3.47], [3.992, 2.621, 5.414], [8.91, 9.664, 11.343], [11.368, 9.321, 4.069], [9.9, 10.912, 0.925], [7.767, 2.428, 1.197], [1.518, 6.487, 8.69], [12.034, 4.041, 12.904], [0.53, 12.534, 10.267], [3.522, 12.373, 12.215], [8.519, 4.136, 7.801], [12.509, 5.782, 2.6], [12.845, 9.893, 12.145], [10.538, 7.436, 0.097], [7.063, 3.351, 11.228], [5.472, 9.033, 4.173], [8.683, 11.096, 5.658], [7.683, 4.279, 4.218], [12.393, 12.51, 5.682], [12.271, 2.604, 5.73], [3.05, 9.23, 9.869], [1.608, 10.375, 0.261], [10.736, 11.878, 9.363], [13.611, 13.418, 0.28], [9.05, 7.484, 6.134]]}}, "structure_relaxed_by_dft": {"cubic_cell_side_angstrom": 13.885, "positions_angstrom": {"As": [[9.767, 1.065, 0.777], [5.597, 1.325, 8.105], [6.936, 12.659, 3.153], [5.195, 12.544, 5.834], [3.046, 13.841, 2.312], [6.617, 7.689, 9.399], [5.135, 6.122, 6.464], [4.55, 1.701, 13.124], [4.745, 5.981, 12.36], [9.416, 0.393, 4.419], [7.625, 8.286, 13.69], [11.068, 1.377, 2.87], [0.492, 2.712, 6.645], [1.741, 5.936, 0.892], [5.055, 5.791, 8.874], [4.73, 12.022, 2.123], [9.5, 5.614, 10.599], [2.097, 1.846, 13.242], [13.72, 0.447, 8.688], [11.559, 13.431, 12.887], [13.084, 5.944, 10.633], [3.487, 7.261, 2.091], [3.165, 3.479, 9.805], [11.155, 7.246, 9.754], [3.327, 1.12, 9.132], [6.062, 11.502, 8.899], [6.636, 13.733, 9.944], [12.105, 4.114, 9.231], [2.394, 6.662, 12.496], [6.141, 1.076, 3.264], [7.545, 1.936, 5.076], [1.278, 12.501, 3.515], [3.863, 12.028, 7.855], [1.41, 3.542, 11.508]], "Ge": [[12.747, 13.21, 2.663], [7.804, 9.325, 7.521], [3.869, 10.884, 4.307], [7.933, 7.371, 11.395], [10.951, 8.656, 11.695], [11.222, 10.397, 6.309], [7.496, 5.52, 6.034], [8.707, 9.259, 4.022], [1.821, 3.455, 4.75], [3.429, 9.617, 7.624], [3.233, 8.569, 13.884], [13.55, 2.358, 10.241], [11.766, 1.755, 11.782], [4.776, 3.634, 11.705], [2.387, 3.565, 1.133], [13.62, 9.164, 1.338], [5.288, 9.584, 10.474], [4.507, 0.274, 11.119], [3.963, 0.453, 4.635], [13.861, 6.758, 4.136], [13.156, 6.765, 0.442], [5.327, 11.686, 13.598], [9.201, 4.593, 1.452], [8.454, 12.894, 1.193], [5.429, 9.322, 12.976], [13.494, 8.513, 7.935], [11.051, 0.45, 6.275], [11.198, 0.167, 8.751], [5.515, 8.584, 6.542], [12.439, 11.977, 11.051], [11.883, 10.865, 2.223], [13.663, 4.943, 7.525], [5.038, 5.788, 0.923], [9.97, 5.157, 12.986], [6.487, 3.671, 8.879]], "Se": [[9.909, 1.551, 10.239], [2.091, 5.809, 4.761], [7.264, 12.928, 12.997], [1.612, 13.754, 5.501], [0.949, 2.555, 2.758], [1.353, 9.485, 6.51], [4.633, 3.679, 1.949], [7.261, 6.44, 1.576], [12.479, 6.665, 6.199], [0.822, 8.883, 3.484], [3.985, 2.767, 5.465], [8.842, 9.693, 11.328], [11.319, 9.258, 3.995], [9.829, 10.899, 0.951], [7.89, 2.594, 0.868], [1.017, 6.477, 8.989], [11.907, 3.644, 13.311], [0.644, 12.556, 10.065], [3.483, 12.272, 12.177], [8.503, 4.1, 7.669], [12.397, 5.768, 2.586], [12.963, 9.841, 12.012], [10.631, 7.443, 13.752], [7.111, 3.431, 11.172], [5.491, 9.042, 4.179], [8.831, 11.07, 5.796], [7.657, 4.155, 4.055], [12.445, 12.501, 5.666], [12.134, 2.602, 5.794], [3.033, 9.078, 9.926], [1.643, 10.331, 0.314], [10.749, 11.781, 9.333], [13.541, 13.494, 0.316], [8.946, 7.457, 6.004]]}}, "run_times": ["melt and quench on a learned NEP in LAMMPS, and an anneal on PET-MAD-S 1.6, 6 runs (97 to 103 atoms): 1,779 to 1,918 s each on 4 vCPUs (AMD EPYC).", "r²SCAN+rVV10 relaxation in VASP, 6 runs (97 to 103 atoms): 449 to 1,033 s each on 16 vCPUs (AMD EPYC, Intel Xeon).", "r²SCAN response to a field in VASP, 3 runs (97 to 103 atoms): 2,469 to 2,919 s each on 16 vCPUs (AMD EPYC).", "r²SCAN+rVV10 force constants in VASP, 3 runs (97 to 103 atoms): 417 to 787 s each on 16 vCPUs (AMD EPYC, Intel Xeon).", "r²SCAN+rVV10 elastic constants in VASP, 6 runs (97 to 103 atoms): 646 to 1,261 s each on 16 vCPUs (AMD EPYC, Intel Xeon).", "HSE06 levels in VASP, 4 runs (97 to 103 atoms): 203 to 239 s each on 16 vCPUs (AMD EPYC).", "r²SCAN optical spectrum in VASP, 4 runs (97 to 103 atoms): 373 to 829 s each on 16 vCPUs (AMD EPYC, Intel Xeon).", "r²SCAN response to a field in VASP, with no result: 7,789 s on 16 vCPUs (AMD EPYC)."]}